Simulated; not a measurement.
{"formula": "CrV3O8", "space_group": "Cm", "property": "orbital make-up of the electronic states", "method": {"name": "r²SCAN+U (U = 1 eV on Cr and 1 eV on V), with Löwdin's projections of the states", "program": "our DFT code", "known_error": "In our tests on eleven compounds of Cr to Ni, VASP's U, which acts on other orbitals than our DFT code's, gave the d states 1 to 9 points more of the valence edge, in one made the lowest empty state another band's, and moved the d states' centre up by up to 0.4 eV and the anion's p down by up to 0.6 in the five where those were compared, while another choice of orbitals often changes a share by 10 to 60% of itself."}, "notes": ["Our DFT code projects the states on free atoms' orbitals, made orthogonal by Löwdin's method, and our own script averages over energy, so counts and shares are approximate.", "A shell's centre is the mean energy of the middle 80% of its filled states, over all its element's atoms, and its marks are the means around their 10% and 90% points. Its count includes its share of the bonds, so a formally empty shell has one too.", "What a shell has below the lowest energy that is counted, as in the 2s bands of N, O and F, is left out, so its count can be short.", "Energies are from the valence-band top, and states are counted down to −12 eV. A shell may have gaps between its marks, so its centre is a mean and needn't be a level. Weight in a distant band can pull a mark far out, and the centre too.", "The U lowers the filled states of the shell that it acts on and raises the empty ones, so these figures depend on its size.", "The shares of the highest filled and the lowest empty state are means over any states that are degenerate with them. Those within 0.3 eV can differ, since a flatter band nearby can outweigh that state.", "The rest of the states lies in shells that aren't named, such as most elements' outer s, or in no orbital, as between the atoms. Most metals' empty p shells aren't projected on, so their neighbours' counts and shares take in part of that weight.", "The remaining notes are on the crystal's structure and ground state.", "In our tests on oxides, the gap in r²SCAN with a U missed measured ones by 0.5 eV on average, and was about as often too wide as too narrow.", "r²SCAN+U can choose the wrong magnetic order, or give one to a crystal that really has none."], "caution": "The crystal's structure or ground state is in some doubt; see the notes after the results.", "values": {"filled_shells": {"Cr 3d": {"electrons_per_atom": 4.0, "centre_eV": -3.47, "lower_mark_eV": -6.7, "upper_mark_eV": -1.2}, "V 3d": {"electrons_per_atom": 2.9, "centre_eV": -4.67, "lower_mark_eV": -6.9, "upper_mark_eV": -1.0}, "O 2p": {"electrons_per_atom": 4.8, "centre_eV": -4.74, "lower_mark_eV": -6.8, "upper_mark_eV": -2.7}}, "shares_within_0.3_eV_of_the_valence_band_top_percent": {"V 3d": 61, "O 2p": 33, "Cr 3d": 4, "the rest": 3}, "shares_within_0.3_eV_of_the_conduction_band_bottom_percent": {"V 3d": 65, "O 2p": 30, "Cr 3d": 2, "the rest": 4}, "shares_of_the_highest_filled_state_percent": {"V 3d": 63, "O 2p": 32, "Cr 3d": 3, "the rest": 2}, "shares_of_the_lowest_empty_state_percent": {"V 3d": 67, "O 2p": 28, "Cr 3d": 1, "the rest": 4}, "other_spins_edge_below_the_valence_band_top_eV": 2.4, "other_spins_edge_above_the_conduction_band_bottom_eV": 0.86, "top_and_bottom_have_opposite_spins": false}, "structure": {"cell": {"a": 11.92, "b": 3.757, "c": 6.352, "beta": 106.76}, "sites": [["Cr", "2a", 0, 0, 0], ["V", "2a", 0.1068, 0, 0.5846], ["V", "2a", 0.3041, 0, 0.0112], ["V", "2a", 0.4109, 0, 0.5981], ["O", "2a", 0.0682, 0, 0.3146], ["O", "2a", 0.157, 0, 0.9638], ["O", "2a", 0.2633, 0, 0.6785], ["O", "2a", 0.3503, 0, 0.3265], ["O", "2a", 0.4652, 0, 0.9557], ["O", "2a", 0.5754, 0, 0.62], ["O", "2a", 0.841, 0, 0.0206], ["O", "2a", 0.9512, 0, 0.6654]], "relaxed_in": "r²SCAN+U (U = 1 eV on Cr and 1 eV on V)", "starting_structure": "a calculated one from the Alexandria database"}, "ground_state": {"method": "r²SCAN+U", "program": "our DFT code", "energy_above_hull_meV_per_atom": 28, "magnetic_order": "ferromagnetic"}, "notes_on_the_results": {"notes": ["The remaining notes are on the crystal's structure and ground state.", "Learned potentials relaxed some other structures of this formula and put them higher, and DFT didn't calculate them, so one may still be lower.", "The electrons with a U may settle in several states, and this is the lowest that a search found in this cell."]}, "run_times": {"this_property": ["Our DFT code, r²SCAN+U single point with density of states (12 atoms, 320 k-points, 2,304-point k-mesh for the density of states, spin-polarised): 2.0 min on 16 vCPUs (AMD EPYC)."]}}